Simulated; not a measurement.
{"formula": "Y4PdPSe2", "space_group": "P2/m", "property": "electric field gradients and quadrupole couplings", "method": {"name": "r²SCAN", "program": "dft", "known_error": "In our tests on 74 crystals, 83 quadrupole couplings of various elements lay typically 10% from the measured ones, and within 25% four times in five, though small ones can be far off."}, "notes": ["The gradients are for atoms at rest. Vzz is the tensor's principal value of largest size. A site's number counts its element's sites in the structure's order."], "caution": "Some of these results are doubtful; see the notes after them.", "structure": {"cell": {"a": 7.052, "b": 4.028, "c": 7.108, "beta": 108.93}, "sites": [["Y", "2m", 0.2603, 0, 0.7661], ["Y", "2n", 0.2482, 0.5, 0.2361], ["Pd", "1a", 0, 0, 0], ["P", "1e", 0.5, 0.5, 0], ["Se", "1f", 0, 0.5, 0.5], ["Se", "1g", 0.5, 0, 0.5]], "relaxed_in": "r²SCAN", "starting_structure": "a calculated one from the Alexandria database"}, "values": {"sites": {"Y1": {"Vzz_1e21_V_per_m2": 0.61, "asymmetry": 0.35}, "Y2": {"Vzz_1e21_V_per_m2": -1.11, "asymmetry": 0.87}, "Pd": {"Vzz_1e21_V_per_m2": null}, "P": {"Vzz_1e21_V_per_m2": 0.5, "asymmetry": 0.39, "Vzz_axis": "at 50° to its shortest bond (to Y)"}, "Se1": {"Vzz_1e21_V_per_m2": 1.44, "asymmetry": 0.76}, "Se2": {"Vzz_1e21_V_per_m2": -0.23, "asymmetry": 0.59}}}, "ground_state": {"method": "r²SCAN", "program": "dft", "energy_above_hull_meV_per_atom": 78, "magnetic_order": "none"}, "notes_on_the_results": {"notes": ["In 10²¹ V/m², Vzz comes out as −0.82 (asymmetry 0.06) at Pd. That isn't given as a value, since it's what is left of large parts that cancel, on which our codes have disagreed.", "By Löwdin's projections, P's p orbital along the axis of Vzz holds 1.37 electrons, and the two across it 1.36 each on average. These counts move charge from anions to cations, so they compare only between sites with like neighbours, and to about 0.03 electron. In our tests an imbalance of under 0.2 electron followed the gradient poorly.", "At Y1, Y2, Se1 and Se2, a coarser mesh of k-points may change the gradient by up to a quarter, or by 0.04 × 10²¹ V/m² where it is small.", "Where the asymmetry is near 1, Vzz's sign and axis say little."]}, "run_times": {"this_property": ["r²SCAN single point with electric field gradients, 2 runs (8 atoms): 39 s (1,920 k-points) and 45 s (960 k-points) on 16 vCPUs (Intel Xeon).", "r²SCAN single point (8 atoms, 432 k-points): 18 s on 16 vCPUs (Intel Xeon).", "Together these used 27 vCPU-minutes."]}}